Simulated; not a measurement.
{"formula": "CaY2Au", "space_group": "Cmcm", "property": "relaxed structure and formation energy", "method": {"name": "r²SCAN", "program": "our DFT code", "known_error": "On alloys and other crystals with few anions or none in our tests, it missed measured formation enthalpies by 0.05 eV per atom and volumes by 1.5% on average. Its competing phases and elements may have used any of our builds. Put on one zero, their energies agreed within 0.13 meV per atom in nine of ten, but about one magnetic run in fifty ended in another state."}, "notes": ["A learned potential took the relaxation's first steps, and DFT finished it. No distortion of lower symmetry was looked for, except any that an order of spins or orbitals brings, so the crystal may be unstable against one.", "The values with spin–orbit coupling rest on a further run, with no atom moved and the spins started along c. All the others leave it out. In our tests on six compounds, our DFT code and VASP differed by 0.01 eV per atom on average in the coupling's effect on the formation energy.", "The hull is built from a list of measured and predicted phases of these elements, in the same method. Most of those were relaxed by a learned potential and then loosely by DFT, which in a few left the potential's cell as it was.", "In our tests the cohesive energies of 22 transition metals missed by 0.4 eV per atom on average, and a compound carries its elements' errors in proportion.", "The states at the Fermi level are averaged over about 0.1 eV.", "The formation energy is relative to fcc Ca, hcp Y (ferromagnetic in r²SCAN, unlike the real metal; the moments lower that metal by about 40 meV per Y atom) and fcc Au.", "Our list of phases has no other structure of this formula, so none was compared.", "r²SCAN can give a metal moments that are too large, or that the real one lacks, and can choose the wrong order."], "values": {"formation_energy_eV_per_atom": -0.445, "energy_above_hull_meV_per_atom": 87, "cohesive_energy_eV_per_atom": 3.88, "band_gap_eV": 0.0, "states_at_fermi_level_per_eV_per_atom": 0.79, "unenhanced_sommerfeld_coefficient_mJ_per_K2_per_mol_of_atoms": 1.85, "density_g_per_cm3": 5.73, "volume_Å3_per_atom": 30.05, "magnetic_order": "ferromagnetic", "kind_of_order_is_decided_in_this_method": true, "net_moment_μB_per_formula_unit": 1.02, "formation_energy_with_spin_orbit_eV_per_atom": -0.468, "band_gap_with_spin_orbit_eV": 0.0, "states_at_fermi_level_with_spin_orbit_per_eV_per_atom": 0.79, "dimensions_of_bonding": 3, "is_polar": false, "nearest_neighbours_Å": {"Y–Au": 2.97, "Ca–Au": 3.12}, "neighbours": {"Ca": "2 Au at 3.12 Å (77° apart), 8 Y (4 at 3.70 and 4 at 3.80 Å) and 2 Ca at 3.89 Å", "Y": "3 Au (2 at 2.97 and 1 at 3.29 Å), 3 Y (2 at 3.51 and 1 at 3.69 Å) and 4 Ca (2 at 3.70 and 2 at 3.80 Å)", "Au": "6 Y (4 at 2.97 and 2 at 3.29 Å) and 2 Ca at 3.12 Å"}, "shortest_distances_of_other_pairs_Å": {"Au–Au": 3.89}, "lowest_mixture_of_other_formulas": [{"formula": "Y2Au", "space_group": "Pnma", "share_of_atoms": 0.75, "formation_energy_eV_per_atom": -0.709, "structure_is_from": "the Materials Project"}, {"formula": "Ca", "share_of_atoms": 0.25}], "energy_above_that_mixture_meV_per_atom": 87}, "structure": {"cell": {"a": 3.89, "b": 12.824, "c": 9.639}, "sites": [["Ca", "4c", 0, 0.0649, 0.25], ["Y", "8f", 0, 0.3548, 0.0587], ["Au", "4c", 0, 0.7552, 0.25]], "relaxed_in": "r²SCAN", "before_relaxation": {"source": "a calculated one from the Alexandria database", "space_group": "Cmcm", "cell": {"a": 4.088, "b": 12.546, "c": 9.279}, "sites": [["Ca", "4c", 0, 0.057, 0.25], ["Y", "8f", 0, 0.3579, 0.0542], ["Au", "4c", 0, 0.7595, 0.25]]}}, "run_times": {"relaxation_and_ground_state": ["The learned potential PET-MAD, first guess at the structure, which DFT may not use (8 atoms): 11 s on 4 vCPUs (Intel Xeon).", "Our DFT code, r²SCAN single point, 7 runs (8 atoms): from 16 s (144 k-points, light settings) to 2.4 min (144 k-points, spin-polarised, light settings) on 4 vCPUs (Intel Xeon), summing to 6.8 min.", "Our DFT code, r²SCAN single point, 3 runs (spin-polarised): from 21 s (8 atoms, 432 k-points) to 33 s (16 atoms, 72 k-points, light settings) on 16 vCPUs (AMD EPYC), summing to 76 s.", "Our DFT code, r²SCAN relaxation, 2 runs (8 atoms, 160 k-points, 7 steps): 11 s and 36 s (spin-polarised) on 16 vCPUs.", "Our DFT code, r²SCAN single point with band energies (8 atoms, 432 k-points, bands at 168 k-points, spin-polarised): 23 s on 16 vCPUs (AMD EPYC).", "Our DFT code, r²SCAN single point with density of states (8 atoms, 96 k-points, 768-point k-mesh for the density of states, spin-polarised): 16 s on 16 vCPUs (AMD EPYC).", "Our DFT code, r²SCAN+SOC single point with density of states (8 atoms, 96 k-points, 768-point k-mesh for the density of states): 45 s on 16 vCPUs (AMD EPYC).", "Together these used 83 vCPU-minutes."]}}